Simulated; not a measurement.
{"formula": "RaSrInSbO6", "space_group": "F-43m", "property": "relaxed structure and formation energy", "method": {"name": "r²SCAN", "program": "dft", "known_error": "On oxides and halides in our tests, it missed measured formation enthalpies by 0.07 eV per atom and volumes by 1% on average."}, "notes": ["A learned potential took the relaxation's first steps, and DFT finished it. No distortion of lower symmetry was looked for, except any that an order of spins or orbitals brings, so the crystal may be unstable against one.", "The values with spin–orbit coupling rest on a further run, with no atom moved. All the others leave it out.", "The hull is built from a list of measured and predicted phases of these elements, in the same method. Most of those were relaxed by a learned potential and then loosely by DFT, which in a few left the potential's cell as it was.", "Our list of phases has no other structure of this formula, so none was compared.", "Nearly all the compounds of Ra from which the hull is built are copies of like elements' compounds, so a missing competing phase is likelier than usual.", "Radium has no stable isotope, so this crystal is radioactive.", "The gap of an oxide of Zn, Cd, In or tetravalent Sn in r²SCAN is often half the real one."], "values": {"formation_energy_eV_per_atom": -2.339, "energy_above_hull_meV_per_atom": 32, "cohesive_energy_eV_per_atom": 4.86, "band_gap_eV": 1.69, "gap_is_direct": true, "least_direct_gap_eV": 1.69, "density_g_per_cm3": 7.58, "volume_Å3_per_atom": 14.16, "magnetic_order": "none", "formation_energy_with_spin_orbit_eV_per_atom": -2.333, "band_gap_with_spin_orbit_eV": 1.69, "least_direct_gap_with_spin_orbit_eV": 1.69, "dimensions_of_bonding": 3, "is_polar": false, "nearest_neighbours_Å": {"Sb–O": 1.99, "In–O": 2.15, "Ra–O": 2.93, "Sr–O": 2.93}, "neighbours": {"Ra": "12 O at 2.93 Å [RaO₁₂ cuboctahedron]", "Sr": "12 O at 2.93 Å [SrO₁₂ cuboctahedron]", "In": "6 O at 2.15 Å [InO₆ octahedron]", "Sb": "6 O at 1.99 Å [SbO₆ octahedron]", "O": "1 Sb at 1.99 Å, 1 In at 2.15 Å (Sb–O–In 180°), 2 Sr at 2.93 Å and 2 Ra at 2.93 Å"}, "shortest_distances_of_other_pairs_Å": {"Ra–In": 3.58, "Ra–Sb": 3.58, "Sr–In": 3.58, "Sr–Sb": 3.58}, "lowest_mixture_of_other_formulas": [{"formula": "Ra2InSbO6", "space_group": "Fm-3m", "share_of_atoms": 0.5, "formation_energy_eV_per_atom": -2.319, "structure_is_by_analogy": true}, {"formula": "Sr2InSbO6", "space_group": "P2_1/c", "share_of_atoms": 0.5, "formation_energy_eV_per_atom": -2.423, "structure_is_from": "the Materials Project"}], "energy_above_that_mixture_meV_per_atom": 32}, "structure": {"cell": {"a": 8.275}, "sites": [["Ra", "4a", 0, 0, 0], ["Sr", "4b", 0.5, 0.5, 0.5], ["In", "4c", 0.25, 0.25, 0.25], ["Sb", "4d", 0.75, 0.75, 0.75], ["O", "24g", 0.5098, 0.25, 0.25]], "relaxed_in": "r²SCAN", "before_relaxation": {"source": "a guess, made by putting other elements into another crystal's structure, with its cell estimated from like compounds, by learned potentials and a fit to DFT's volumes", "space_group": "F-43m", "cell": {"a": 8.312}, "sites": [["Ra", "4a", 0, 0, 0], ["Sr", "4b", 0.5, 0.5, 0.5], ["In", "4c", 0.25, 0.25, 0.25], ["Sb", "4d", 0.75, 0.75, 0.75], ["O", "24g", 0.5093, 0.25, 0.25]]}}, "notes_on_the_results": {"notes": ["Through its 12 O, Ra shares faces with 6 Sr, 4 In and 4 Sb, and corners with 12 Ra. Through its 12 O, Sr shares faces with 6 Ra, 4 In and 4 Sb, and corners with 12 Sr. Through its 6 O, In shares faces with 4 Ra and 4 Sr, and corners with 6 Sb. Through its 6 O, Sb shares faces with 4 Ra and 4 Sr, and corners with 6 In.", "The formation energy is relative to bcc Ra, fcc Sr (ferromagnetic in r²SCAN, unlike the real metal; the moments lower that metal by about 8 meV per Sr atom), tetragonal In, rhombohedral Sb and O₂ molecules.", "The relaxed crystal is itself among the listed phases, one built by analogy with a form of BaSrInSbO₆.", "No moments survive from a start with parallel spins.", "The band gap is direct, at Γ."]}, "run_times": {"relaxation_and_ground_state": ["The learned potential PET-MAD, first guess at the structure, which DFT may not use (10 atoms): 17 s on 4 vCPUs (AMD EPYC).", "r²SCAN single point, 3 runs (10 atoms): from 4 s (4×4×4 k-mesh) to 9 s (4×4×4 k-mesh, spin-polarised) on 4 vCPUs (AMD EPYC), summing to 18 s.", "r²SCAN relaxation (10 atoms, 4×4×4 k-mesh, 4 steps): 9 s on 4 vCPUs (AMD EPYC).", "r²SCAN single point with band energies, 2 runs (10 atoms, 4×4×4 k-mesh): 3 s (bands at 2 k-points) and 17 s (bands at 32 k-points) on 4 vCPUs.", "r²SCAN+SOC single point with band energies (10 atoms, 4×4×4 k-mesh, bands at 6 k-points): 24 s on 4 vCPUs (AMD EPYC).", "Together these used 5.9 vCPU-minutes."]}}